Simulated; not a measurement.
{"series": "Loss of SMe from Hf(SMe)Z3 as a radical, in the gas", "what_changes": "the ligand Z, which stays", "about": "These values are gathered from the members' own records, and the series may have further members that aren't given here. A pair of members is compared in the methods that have both. The methods disagree on it if two put it in opposite orders, each by more than any stated margin, and it's otherwise too close to tell if one is within that margin. Signs are counted likewise. A percentage is null where the mean size is within the margin. Agreement between methods doesn't show that they're right.", "quantities": [{"quantity": "the reaction's enthalpy at 298 K, in kJ/mol", "methods_and_checks": ["Single points, in Gaussian bases, on PBE0-D3(BJ) structures, with shared vibrational and spin–orbit terms. CCSD(T) is in a triple-zeta basis, with MP2's correction to quadruple zeta. A member may never have been made. The check that follows covers only the members that are marked as within it. On 30 measured transition metals' bond enthalpies (nearly all to F, Cl or methyl, and none of them to Zr or Hf), ωB97M-V is off by a mean of 18 kJ/mol (4.8%), and passes the marks that were set beforehand."], "members": [{"member": "HfCl3(SMe) (Z = Cl)", "ωB97M-V": 367.6, "PBE0-D3(BJ)": 364.6, "r²SCAN-D4": 363.9, "ωB97M(2)": 373.6, "CCSD(T)": 371.2}, {"member": "Hf(NMe2)3(SMe) (Z = NMe2, dimethylamido)", "ωB97M-V": 394.9, "PBE0-D3(BJ)": 382.6, "r²SCAN-D4": 377.8, "ωB97M(2)": 396.4, "CCSD(T)": 392.6}, {"member": "Hf(OMe)3(SMe) (Z = OMe, methoxo)", "ωB97M-V": 369.1, "PBE0-D3(BJ)": 359.2, "r²SCAN-D4": 356.1, "ωB97M(2)": 368.7, "CCSD(T)": 368.5}, {"member": "Hf(SMe)4 (Z = SMe, methanethiolato)", "ωB97M-V": 382.2, "PBE0-D3(BJ)": 377.7, "r²SCAN-D4": 372.8, "ωB97M(2)": 388.7, "CCSD(T)": 383.2}], "agreement": {"margin": 4.0, "all methods": {"on_each_member's_sign": {"agree": 4, "disagree": 0}, "on_each_pair's_order": {"agree": 5, "disagree": 0, "too_close_to_tell": 1}}, "PBE0-D3(BJ) against ωB97M-V": {"on_each_member's_sign": {"agree": 4, "disagree": 0}, "on_each_pair's_order": {"agree": 5, "disagree": 0, "too_close_to_tell": 1}, "mean_difference": -7.42, "mean_absolute_difference_as_percent_of_the_mean_size": 2.0, "mean_absolute_difference_in_changes_between_members_as_percent_of_their_mean_size": 35.1}, "r²SCAN-D4 against ωB97M-V": {"on_each_member's_sign": {"agree": 4, "disagree": 0}, "on_each_pair's_order": {"agree": 5, "disagree": 0, "too_close_to_tell": 1}, "mean_difference": -10.8, "mean_absolute_difference_as_percent_of_the_mean_size": 2.9, "mean_absolute_difference_in_changes_between_members_as_percent_of_their_mean_size": 46.1}, "ωB97M(2) against ωB97M-V": {"on_each_member's_sign": {"agree": 4, "disagree": 0}, "on_each_pair's_order": {"agree": 5, "disagree": 0, "too_close_to_tell": 1}, "mean_difference": 3.4, "mean_absolute_difference_as_percent_of_the_mean_size": 1.0, "mean_absolute_difference_in_changes_between_members_as_percent_of_their_mean_size": 26.5}, "CCSD(T) against ωB97M-V": {"on_each_member's_sign": {"agree": 4, "disagree": 0}, "on_each_pair's_order": {"agree": 5, "disagree": 0, "too_close_to_tell": 1}, "mean_difference": 0.425, "mean_absolute_difference_as_percent_of_the_mean_size": 0.5, "mean_absolute_difference_in_changes_between_members_as_percent_of_their_mean_size": 20.3}}}, {"quantity": "the length of the bond that breaks, in Å", "methods_and_checks": ["Relaxed in PBE0-D3(BJ), in the DFT code. On 33 measured gas-phase bond lengths, PBE0-D3(BJ) is off by a mean of 0.009 Å (0.5%), and passes the marks that were set beforehand."], "members": [{"member": "HfCl3(SMe) (Z = Cl)", "PBE0-D3(BJ)": 2.37}, {"member": "Hf(NMe2)3(SMe) (Z = NMe2, dimethylamido)", "PBE0-D3(BJ)": 2.468}, {"member": "Hf(OMe)3(SMe) (Z = OMe, methoxo)", "PBE0-D3(BJ)": 2.45}, {"member": "Hf(SMe)4 (Z = SMe, methanethiolato)", "PBE0-D3(BJ)": 2.402}]}]}